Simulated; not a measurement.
{"material": "amorphous SiO₂/largely crystalline HfO₂ with an oxide layer of 50% Sc and 50% Sr", "family": "dipole layers between amorphous silica and largely crystalline hafnia", "design": {"dopant": "Sr", "codopant": "Sc", "share": 50}, "added_cations_1e14_per_cm2": {"Sc": 3.63, "Sr": 3.63}, "method": "Learned potentials made this structure. NEP89 quenched the two films, and PET-MAD relaxed them, and then, with every mass set to 25 u, melted the middle of the stack at 5000 K, held it at 3200 K for 4.5 ps, cooled it to 1400 K in 9 ps and then to 100 K, and relaxed it. r²SCAN at 500 eV (PAW, Γ point, dipole correction) then relaxed it for up to 12 steps, towards 0.12 eV/Å. Atoms tagged 0 stayed where the potentials put them, and those tagged 2 moved as one body. The undoped stacks' and crystalline oxides' values were calculated beforehand in the DFT code, with the same PAW files. A threshold shift is the vacuum step of a blank, which is the same stack with a layer of HfO₂, less this stack's.", "check_against_measurements": "This method missed its check: for six elements, differences between mean shifts were 0.32 V off, where 0.25 was allowed and predicting no change gives 0.44. That supports a large change's direction, and not its size. The other quantities are unchecked. Measured with Sc alone, in other stacks: −0.05 V for a whole film of its oxide, with fixed charge taken out (Adachi et al., ECS Transactions 11(4), 157, 2007). Measured with Sr alone, in other stacks: the most negative of five caps of unknown dose (Kirsch et al., Applied Physics Letters, 2008), whose shifts were 0.25 to 0.6 V in size (Sivasubramani et al., VLSI Symposium 2007).", "limits": "There is no silicon channel, gate metal or fixed charge, and the layer was put at the interface by hand. The potentials have no explicit long-range electrostatics. PET-MAD's energies favour large dipoles more than r²SCAN's do, so it probably exaggerates differences between layers. The slab's free faces can set its gap. The melt's height is fixed by an assumed volume for each oxide, which the added thickness mostly repeats.", "note": "This is one small glass. Its step scatters from glass to glass by 0.6 to 1.2 V, depending on the layer, so only the mean of many is a prediction. A state's shares are as the DFT code divides it among the atoms, and another division would give other shares.", "zero_of_the_shifts": "The blank only adds HfO₂ to HfO₂, which should shift nothing, yet its vacuum step lies 0.26 ± 0.05 V from that of the stack with no layer, for an unknown cause. So the zero of these shifts is unsure by about that much, and those from the blank were mostly more negative than the measured ones.", "threshold_shift_of_all_cells_V": {"mean": -0.715, "standard_error": 0.079, "cells": 128, "mean_from_the_stack_with_no_layer": -0.45}, "r2SCAN": {"vacuum_step_hafnia_less_silica_eV": -1.736, "slab_gap_eV": 3.605, "highest_filled_state_shares": {"O": 0.94, "Si": 0.01, "Hf": 0.01, "Sc": 0.03, "Sr": 0.01}, "lowest_empty_state_shares": {"O": 0.39, "Si": 0.0, "Hf": 0.61, "Sc": 0.0, "Sr": 0.0}, "threshold_shift_V": 0.119, "largest_force_left_eV_per_angstrom": 0.082, "dopants": {"Sc": {"effective_coordination_number": 4.79, "oxygen_bond_angstrom": 2.085, "share_of_its_oxygens_on_Si": 0.47, "share_of_its_oxygens_on_Hf": 0.42}, "Sr": {"effective_coordination_number": 5.44, "oxygen_bond_angstrom": 2.605, "share_of_its_oxygens_on_Si": 0.68, "share_of_its_oxygens_on_Hf": 0.45}}, "Si_O_Si_bridges": 40, "oxygens_on_one_Si": 16, "O_O_bonds": 0}, "structure_from_the_learned_potentials": {"cell_angstrom": [10.5, 10.5, 29.0], "elements": "O O O O Si O Si O O O O O Si O O Si Si Si O Si Si O O O Si O Si O O Si O O O Si O O O O O Si Si O O Si O O O O O Si Si O O O O O O Si Si O Si O O O Si Si O O Si O O Si O O Hf Hf O O O O O O O O O Hf Hf O Hf O Hf Hf Hf Hf O O Hf O Hf O O O O O O O O Hf Hf O Hf Hf Hf O O O Hf O O O O O O Hf O Hf O O O O O O Hf Hf O O O Hf O O O O Hf Hf O Sc Sr O O O O O O Sc Sr O O Sc Sc Sr Sr O", "tags": "101100001101111010111001000011101101111100010001011101000000111001010010112112121122211212111222212212111212222211222221211211111212212111122212111111111111111111", "positions_angstrom": [[6.923, 7.562, 11.722], [8.443, 6.073, 7.886], [9.144, 2.002, 9.578], [7.255, 1.236, 11.195], [9.724, 2.888, 8.367], [2.887, 0.908, 8.071], [4.263, 3.494, 7.039], [10.034, 6.24, 5.876], [0.897, 9.305, 10.109], [9.85, 1.318, 11.986], [4.219, 4.968, 6.372], [10.187, 6.418, 10.319], [3.477, 1.8, 9.378], [5.065, 6.214, 10.356], [0.911, 7.467, 15.131], [7.697, 0.242, 5.897], [1.086, 1.273, 15.024], [8.454, 5.959, 6.252], [8.314, 3.391, 11.871], [0.986, 6.053, 11.321], [7.162, 3.834, 12.952], [3.634, 6.554, 8.234], [2.22, 6.694, 6.07], [1.296, 7.543, 12.001], [1.938, 1.7, 6.985], [7.77, 4.581, 5.662], [6.352, 8.117, 6.156], [4.83, 7.526, 6.012], [7.707, 5.572, 10.189], [6.009, 0.284, 10.84], [0.804, 4.974, 12.459], [3.028, 2.708, 6.283], [8.915, 8.835, 9.105], [9.1, 5.663, 9.346], [8.655, 2.882, 7.18], [2.415, 9.944, 12.173], [6.255, 5.038, 12.287], [6.036, 8.128, 14.172], [2.378, 2.021, 10.531], [8.683, 1.99, 11.118], [7.491, 9.409, 8.54], [9.236, 10.458, 5.453], [0.541, 7.594, 7.97], [2.019, 8.747, 11.184], [6.641, 9.567, 5.424], [3.904, 3.24, 8.632], [10.012, 4.357, 9.002], [6.537, 9.722, 9.775], [6.643, 8.289, 7.739], [3.592, 6.653, 9.835], [6.5, 6.14, 11.097], [5.762, 9.93, 12.247], [7.672, 0.173, 7.531], [3.301, 8.178, 10.354], [0.144, 10.117, 7.738], [0.609, 8.67, 5.569], [5.844, 3.1, 6.868], [0.024, 8.908, 8.818], [0.727, 7.261, 6.37], [7.322, 1.73, 5.344], [2.132, 7.406, 16.176], [1.929, 1.943, 13.725], [2.367, 5.758, 10.43], [1.306, 0.767, 5.813], [0.179, 10.134, 6.108], [6.798, 8.712, 12.88], [0.671, 2.4, 7.786], [7.905, 4.362, 14.281], [3.73, 6.478, 6.636], [7.495, 7.1, 5.61], [4.759, 1.085, 10.172], [7.357, 3.101, 6.251], [7.604, 5.508, 16.694], [5.115, 3.747, 17.764], [7.346, 7.173, 23.227], [0.93, 3.805, 19.42], [2.656, 5.853, 16.334], [8.494, 1.923, 23.655], [4.916, 0.043, 17.752], [8.82, 3.674, 21.842], [7.934, 3.331, 18.753], [7.13, 8.59, 18.926], [3.243, 5.42, 23.653], [0.846, 3.67, 21.65], [0.807, 8.922, 23.608], [8.906, 9.188, 18.09], [0.929, 0.092, 19.548], [8.495, 8.921, 23.656], [6.184, 3.731, 19.52], [6.094, 3.675, 21.643], [9.73, 8.56, 14.554], [3.667, 1.769, 17.336], [0.774, 7.226, 19.474], [7.346, 3.673, 23.229], [3.249, 8.927, 23.652], [6.053, 8.924, 23.597], [4.685, 8.925, 22.122], [9.631, 7.169, 18.171], [9.937, 8.924, 22.133], [3.248, 1.924, 23.651], [10.249, 3.937, 17.812], [3.565, 3.673, 21.834], [10.408, 2.251, 15.545], [10.056, 8.987, 19.966], [10.322, 0.163, 17.889], [3.57, 7.174, 21.842], [4.584, 2.204, 15.635], [4.685, 1.925, 22.122], [7.349, 0.172, 23.229], [0.804, 1.925, 23.61], [9.937, 1.924, 22.134], [2.099, 3.672, 23.232], [6.134, 0.076, 19.379], [6.198, 2.666, 13.496], [8.818, 7.176, 21.837], [6.049, 5.424, 23.599], [2.099, 7.173, 23.233], [6.096, 7.172, 21.641], [0.848, 7.176, 21.648], [4.775, 5.298, 19.956], [3.569, 0.176, 21.835], [2.078, 5.601, 19.284], [0.355, 10.416, 14.429], [2.103, 0.173, 23.234], [7.702, 2.091, 16.266], [3.428, 9.006, 18.274], [7.258, 5.648, 19.574], [0.112, 1.973, 19.926], [1.668, 7.851, 17.698], [0.801, 5.428, 23.601], [2.644, 0.44, 18.645], [8.491, 5.426, 23.652], [4.682, 5.423, 22.124], [3.602, 5.205, 18.013], [6.053, 1.926, 23.596], [5.281, 1.9, 19.896], [10.153, 5.393, 20.022], [8.741, 5.287, 18.256], [4.828, 8.972, 19.976], [8.822, 0.173, 21.843], [0.847, 0.172, 21.653], [6.096, 0.172, 21.642], [5.918, 7.139, 19.55], [9.933, 5.426, 22.128], [7.894, 0.489, 18.639], [1.354, 1.168, 11.972], [3.888, 3.707, 13.659], [2.113, 8.796, 19.843], [3.292, 8.561, 16.087], [2.288, 0.978, 16.09], [8.753, 9.139, 16.125], [5.357, 5.039, 15.038], [2.577, 3.301, 18.24], [6.934, 6.261, 14.932], [10.285, 4.929, 14.614], [8.81, 6.867, 14.303], [4.473, 7.121, 18.138], [9.108, 2.004, 17.563], [6.268, 3.423, 15.811], [4.039, 10.034, 14.338], [8.471, 1.178, 14.218], [8.241, 9.382, 13.244]]}, "structure_after_r2SCAN": {"cell_angstrom": [10.5, 10.5, 29.0], "elements": "O O O O Si O Si O O O O O Si O O Si Si Si O Si Si O O O Si O Si O O Si O O O Si O O O O O Si Si O O Si O O O O O Si Si O O O O O O Si Si O Si O O O Si Si O O Si O O Si O O Hf Hf O O O O O O O O O Hf Hf O Hf O Hf Hf Hf Hf O O Hf O Hf O O O O O O O O Hf Hf O Hf Hf Hf O O O Hf O O O O O O Hf O Hf O O O O O O Hf Hf O O O Hf O O O O Hf Hf O Sc Sr O O O O O O Sc Sr O O Sc Sc Sr Sr O", "tags": "101100001101111010111001000011101101111100010001011101000000111001010010112112121122211212111222212212111212222211222221211211111212212111122212111111111111111111", "positions_angstrom": [[6.668, 7.599, 11.4], [8.443, 6.073, 7.886], [9.102, 2.012, 9.556], [7.171, 1.229, 11.156], [9.724, 2.888, 8.367], [2.887, 0.908, 8.071], [4.263, 3.494, 7.039], [10.034, 6.24, 5.876], [0.906, 9.285, 10.114], [9.708, 1.243, 11.929], [4.219, 4.968, 6.372], [10.08, 6.381, 10.367], [3.426, 1.823, 9.366], [4.928, 5.932, 10.334], [0.48, 7.277, 14.776], [7.697, 0.242, 5.897], [0.683, 1.097, 14.817], [8.454, 5.959, 6.252], [8.196, 3.363, 11.86], [0.923, 5.98, 11.291], [6.939, 3.754, 12.857], [3.634, 6.554, 8.234], [2.22, 6.694, 6.07], [1.263, 7.456, 11.959], [1.938, 1.7, 6.985], [7.77, 4.581, 5.662], [6.352, 8.117, 6.156], [4.83, 7.526, 6.012], [7.614, 5.473, 10.111], [5.917, 0.309, 10.77], [0.825, 4.873, 12.42], [3.028, 2.708, 6.283], [8.914, 8.845, 9.118], [9.045, 5.624, 9.344], [8.655, 2.882, 7.18], [2.372, 9.881, 12.151], [6.303, 5.17, 12.328], [5.736, 8.023, 13.885], [2.327, 2.028, 10.524], [8.589, 1.981, 11.075], [7.491, 9.409, 8.54], [9.236, 10.458, 5.453], [0.541, 7.594, 7.97], [2.012, 8.661, 11.187], [6.641, 9.567, 5.424], [3.904, 3.24, 8.632], [10.012, 4.357, 9.002], [6.491, 9.766, 9.717], [6.643, 8.289, 7.739], [3.522, 6.546, 9.82], [6.401, 6.078, 10.983], [5.561, 9.948, 12.125], [7.672, 0.173, 7.531], [3.299, 8.064, 10.39], [0.144, 10.117, 7.738], [0.609, 8.67, 5.569], [5.844, 3.1, 6.868], [0.024, 8.908, 8.818], [0.727, 7.261, 6.37], [7.322, 1.73, 5.344], [1.704, 7.284, 15.8], [1.545, 1.829, 13.566], [2.247, 5.677, 10.332], [1.306, 0.767, 5.813], [0.179, 10.134, 6.108], [6.52, 8.649, 12.635], [0.671, 2.4, 7.786], [7.563, 4.114, 14.299], [3.73, 6.478, 6.636], [7.495, 7.1, 5.61], [4.707, 1.129, 10.112], [7.357, 3.101, 6.251], [6.958, 5.626, 16.473], [4.589, 3.654, 17.394], [6.784, 7.106, 22.824], [0.376, 3.753, 19.002], [2.211, 5.725, 15.96], [7.932, 1.856, 23.252], [4.427, -0.078, 17.345], [8.258, 3.607, 21.439], [7.412, 3.286, 18.372], [6.578, 8.522, 18.507], [2.682, 5.352, 23.249], [0.284, 3.603, 21.246], [0.245, 8.855, 23.204], [8.38, 9.115, 17.731], [0.418, 0.034, 19.158], [7.933, 8.854, 23.252], [5.666, 3.666, 19.137], [5.533, 3.608, 21.239], [9.328, 8.4, 14.277], [3.237, 1.71, 17.08], [0.252, 7.157, 19.073], [6.784, 3.606, 22.825], [2.688, 8.859, 23.248], [5.492, 8.857, 23.193], [4.124, 8.858, 21.718], [9.119, 7.115, 17.796], [9.376, 8.856, 21.73], [2.687, 1.856, 23.248], [9.716, 3.94, 17.387], [3.004, 3.606, 21.431], [9.983, 2.065, 15.328], [9.523, 8.92, 19.586], [9.825, 0.064, 17.511], [3.008, 7.107, 21.439], [4.121, 2.053, 15.319], [4.123, 1.858, 21.718], [6.787, 0.105, 22.825], [0.243, 1.858, 23.206], [9.375, 1.857, 21.731], [1.537, 3.605, 22.829], [5.61, -0.018, 18.993], [5.828, 2.64, 13.168], [8.256, 7.109, 21.434], [5.487, 5.357, 23.196], [1.537, 7.106, 22.829], [5.534, 7.105, 21.237], [0.286, 7.109, 21.245], [4.238, 5.218, 19.559], [3.007, 0.109, 21.432], [1.538, 5.527, 18.913], [0.001, 10.228, 14.218], [1.542, 0.106, 22.83], [7.178, 1.887, 15.992], [2.902, 8.932, 17.883], [6.732, 5.567, 19.281], [-0.46, 1.919, 19.491], [1.183, 7.73, 17.303], [0.24, 5.36, 23.197], [2.197, 0.397, 18.396], [7.93, 5.359, 23.248], [4.121, 5.356, 21.72], [3.083, 5.115, 17.672], [5.491, 1.859, 23.192], [4.724, 1.822, 19.448], [9.606, 5.331, 19.636], [8.186, 5.255, 17.912], [4.294, 8.889, 19.59], [8.26, 0.106, 21.439], [0.286, 0.105, 21.249], [5.535, 0.105, 21.239], [5.398, 7.066, 19.142], [9.371, 5.359, 21.724], [7.402, 0.406, 18.359], [1.187, 1.019, 11.812], [3.339, 3.686, 13.313], [1.568, 8.725, 19.438], [2.841, 8.452, 15.726], [1.873, 0.823, 15.896], [8.274, 9.057, 15.775], [4.908, 4.897, 14.687], [2.042, 3.236, 17.886], [6.486, 6.144, 14.591], [9.966, 4.769, 14.452], [8.416, 6.694, 14.015], [3.934, 7.043, 17.776], [8.611, 1.914, 17.255], [5.776, 3.273, 15.471], [3.829, 10.088, 14.255], [8.115, 1.013, 14.007], [7.984, 9.272, 12.95]]}, "run_times": ["melt and quench of 2 cells with the learned potential PET-MAD, 64 runs (162 atoms): 1,805 to 4,701 s each on 4 vCPUs (AMD EPYC, Intel Xeon).", "r²SCAN relaxation, 128 runs (162 atoms): 118 to 1,779 s each on 16 vCPUs (AMD EPYC, Intel Xeon).", "HSE06 single point, 4 runs (162 atoms): 430 to 992 s each on 16 vCPUs (AMD EPYC, Intel Xeon)."]}